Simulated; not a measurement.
{"step": "CH2CH* → CH2* + CH*", "face": "HfN(100)", "about": "Part of a network of reactions for the thermal atomic layer deposition of HfN on itself. The slab was cut from the crystal at rev-vdW-DF2's lattice (a = 4.529 Å), and is 6.9 Å thick, with its lowest 50% of atoms held and Hf and N outermost. In rev-vdW-DF2 it had the lowest surface energy of 6 endings with the film's own formula, of 6 low-index faces that aren't polar, each in its smallest cell. In rev-vdW-DF2's tests of this slab with Cl, CO and an adatom, a finer k-mesh than the energies' moved an energy of adsorption by up to 0.02 eV (1.1%), a wider cell (where the site was the same) by 0.01 eV (0.6%), and more held layers by 0.07 eV (3.0%), where the percentages are of those energies' mean size. Its low work function can bring the program's warning of density in the vacuum, but 7.5 Å more vacuum moved the energies of NH₃, NH₂ and Br by at most 0.001 eV (0.1% of their binding). Vibrations are taken on a rigid slab, so by the reduced mass the stretch of a bond to one of its N, other than H's, can be a quarter or more too low.", "method": "Plane-wave PAW DFT in our DFT code. rev-vdW-DF2 made the structures and vibrations, from starts that learned potentials proposed, and r²SCAN+rVV10, optB88-vdW and RPBE are single points on those structures. optB88-vdW is close kin to rev-vdW-DF2, so their agreement shows little, and RPBE has no dispersion, so it binds large fragments too weakly. A star marks what is adsorbed. Each fragment is alone in its cell on a clean face, where a film that grows is crowded and rough. Energies are electronic, with no zero-point energy unless they say so. The slab is Hf40N40, with its lowest 40 atoms held, in a cell of 1.03 nm² by 22.5 Å, with a dipole correction. Its k-mesh is 2×2 shifted for structures and 3×3 for energies, which are extrapolated from a Gaussian smearing of 0.2 eV. Each energy had a search for lower electronic states. rev-vdW-DF2's also tested for a magnet, and the other methods have spin only where it found one. Wavenumbers are with the slab held still, so by the reduced mass the stretch of a bond to one of its atoms is too low, by up to about half where that atom is much the lighter. Reactants and products are each at their lowest found, and apart, from runs that aren't among those timed here. Atoms count as bonded within 1.22 times the sum of their covalent radii plus 0.1 Å, and hollows of different stacking aren't told apart.", "search": "The learned potential PET-MAD began 18 scans and 40 guesses with the bonds half made, and refined the lowest, which it also tried at 24 other places. Another learned potential climbed from 32 copies of the lowest tops. DFT tried 2 of the lowest paths, and a lower one may exist. Moves between sites and conformers are taken to be faster than the step. One calculator jumped between all these structures, which is the likely cause of any warning on its trajectory's energy.", "known_errors": ["Against 15 barriers of small molecules on Ru, Rh, Ir and NiAl, derived from measurements (three are those of functionals that match molecular beams, one of them RPBE), the mean absolute error was 0.41 eV (46% of the mean size) in rev-vdW-DF2, 0.50 (55%) in r²SCAN+rVV10, 0.35 (39%) in optB88-vdW and 0.16 (18%) in RPBE. On average rev-vdW-DF2 put the 7 from the gas 0.56 eV (77%) too low, the 5 splittings on the surface 0.29 eV (31%) too low and the 3 recombinations 0.28 eV (22%) too high. In rev-vdW-DF2, 29 differences between them of over 0.2 eV (0.87 on average) were 58% off, and 86% had the right sign. So rev-vdW-DF2 missed our pass mark (0.2 eV and 25%, with differences under 50% off and 85% right in sign). RPBE met it. Trends between faces are barely tested. No measured case had a halogen, a precursor or a large ligand, or was on Mo or a silicide.", "A random 162 steps were searched again on PET-MAD alone, about three times as hard and from another seed. In rev-vdW-DF2 its top was over 0.1 eV lower (about 14% of a typical barrier) in 24, and that much higher in 11. Only 10 of the lower ones were converged saddles that lead to the products, and those were at most 0.5 eV lower.", "As a test of the program alone, VASP made r²SCAN+rVV10 single points on the same structures for 1099 steps of smaller fragments without spin. Its barriers differed from our DFT code's by a mean 0.004 eV (0.6% of their mean size), and by at most 0.03."], "outcome": "The top is a saddle that was converged on DFT's forces, with a negative curvature along its mode. DFT relaxations from its two sides gave the structures before and after it. Those could stop at 0.05 eV/Å, so either may be a shelf and no true minimum.", "top_above_the_reactants_eV": {"rev-vdW-DF2": 2.06, "r²SCAN+rVV10": 1.88, "optB88-vdW": 1.97, "RPBE": 2.11, "range": "0.23 eV, 11% of their mean size (0.18 eV without RPBE)"}, "reaction_energy_eV": {"rev-vdW-DF2": 1.19, "r²SCAN+rVV10": 0.93, "optB88-vdW": 1.18, "RPBE": 1.31, "range": "0.38 eV, 33% of their mean size (0.26 eV without RPBE)", "signs": "agree"}, "rates": {"about": "By transition-state theory, at kT/h over the highest in free energy of the top and the two sides, with no tunnelling, diffusion or count of equivalent paths. Where two fragments meet, a constant is per site, and is to be multiplied by both coverages. The adsorbate's atoms vibrate harmonically on a rigid slab, with imaginary modes and those under 50 cm⁻¹ raised to that, which understates the entropy of what is loosely bound.", "°C": [200, 300, 400], "forward": {"rev-vdW-DF2_zero_point_change_to_the_top_eV": -0.14, "rev-vdW-DF2_prefactor_over_the_top_at_300_°C_per_s": "3.6e+12", "log10_rate_constant_per_s": {"rev-vdW-DF2": [-8.0, -4.3, -1.7], "r²SCAN+rVV10": [-6.1, -2.8, -0.4], "optB88-vdW": [-7.0, -3.5, -1.1], "RPBE": [-8.6, -4.8, -2.2], "range": [2.5, 2.0, 1.8], "range_without_RPBE": [1.9, 1.5, 1.3]}}, "backward": {"rev-vdW-DF2_zero_point_change_to_the_top_eV": -0.04, "rev-vdW-DF2_prefactor_over_the_top_at_300_°C_per_s": "9.0e+12", "log10_rate_constant_per_s": {"rev-vdW-DF2": [4.1, 5.6, 6.8], "r²SCAN+rVV10": [3.2, 4.9, 6.2], "optB88-vdW": [5.0, 6.4, 7.4], "RPBE": [4.8, 6.3, 7.3], "range": [1.8, 1.5, 1.2], "range_without_RPBE": [1.8, 1.5, 1.2]}}}, "in_rev-vdW-DF2": {"apart": {"CH2CH*": "C to 2 Hf; C to 1 Hf", "CH2*": "C to 2 Hf", "CH*": "C to 2 Hf and 1 N"}, "along_the_path": {"before": {"eV_against_the_top_on_the_structures_mesh": -2.05, "parting_C1–C3_Å": 1.37, "bonded": "C to 2 Hf; C to 1 Hf"}, "top": {"eV_against_the_top_on_the_structures_mesh": 0.0, "parting_C1–C3_Å": 2.57, "bonded": "C to 2 Hf (×2)"}, "after": {"eV_against_the_top_on_the_structures_mesh": -0.95, "parting_C1–C3_Å": 3.96, "bonded": "C to 2 Hf and 1 N; C to 2 Hf"}}, "at_the_top": {"bonds_to_the_slab_Å": {"C1–Hf(s)": [2.17, 2.25], "C3–Hf(s)": [2.26, 2.44]}, "own_bonds_Å": {"C1–H2": 1.11, "C3–H4": 1.11, "C3–H5": 1.11}, "bader_charge_e": -1.61, "bader_charges_e": {"C1": -0.8, "H2": 0.01, "C3": -0.76, "H4": -0.04, "H5": -0.03}, "work_function_eV": {"clean": 2.87, "with_it": 3.4}, "d_band_centre_of_the_bonded_atoms_when_clean_eV": 1.44, "largest_move_of_a_slab_atom_Å": 0.34, "wavenumbers_cm-1": "276i 213 251 346 443 523 541 545 658 697 742 1287 2879 2943 2950", "structure_Å": "C1 0.00 0.00 1.63; H2 0.11 -0.66 2.51; C3 -2.05 1.53 1.93; H4 -2.77 1.02 2.60; H5 -1.20 1.90 2.54; Hf(s) -1.61 -0.11 0.18; Hf(s) 1.38 0.81 0.04; Hf(s) -2.60 2.77 0.13"}}, "run_times": ["a search for a fragment's poses with the learned potential PET-MAD (85 atoms): 112 s on 16 vCPUs (Intel Xeon).", "a search for a step's saddles with the learned potential PET-MAD (85 atoms): 1,016 s on 16 vCPUs (Intel Xeon).", "rev-vdW-DF2 search for a saddle and its ends in our DFT code, with the learned potential PET-MAD choosing the steps (85 atoms): 1,758 s on 16 vCPUs (Intel Xeon).", "rev-vdW-DF2 relaxation of a slab in our DFT code (80 atoms): 41 s on 16 vCPUs (AMD EPYC).", "rev-vdW-DF2 single point on a slab in our DFT code, with a search for lower electronic states, 3 runs (80 to 85 atoms): 29 to 524 s each on 16 vCPUs (AMD EPYC).", "r²SCAN+rVV10 single point on a slab in our DFT code, with a search for lower electronic states, 2 runs (80 to 85 atoms): 235 to 399 s each on 16 vCPUs (AMD EPYC, Intel Xeon).", "optB88-vdW single point on a slab in our DFT code, with a search for lower electronic states, 2 runs (80 to 85 atoms): 145 to 164 s each on 16 vCPUs (Intel Xeon).", "RPBE single point on a slab in our DFT code, with a search for lower electronic states, 2 runs (80 to 85 atoms): 51 to 68 s each on 16 vCPUs (AMD EPYC).", "searches for saddles and their ends with a learned potential, and not DFT (85 atoms): 17 s on one shared H100.", "rev-vdW-DF2 force constants of an adsorbate by finite differences in our DFT code (85 atoms): 1,192 s on 16 vCPUs (Intel Xeon)."]}